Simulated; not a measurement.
{"formula": "LaYCu2Bi4", "space_group": "P4mm", "property": "Bader charges", "method": {"name": "r²SCAN+rVV10, with Bader's analysis of the density", "program": "our DFT code", "known_error": "In our tests on over 100 crystals, our DFT code's and VASP's mean charges of an element differed by 0.01 e in the median, and by about 0.3 e at most, in perchlorates, where our DFT code's match a calculation with all the electrons."}, "notes": ["Sites are numbered by element in the order of the structure's list, and are given only where an element's atoms differ by 0.05 e or more.", "A Bader charge is not an oxidation state: in a salt it's usually smaller, and in an alloy it also counts how the atoms share the space.", "Our own script averages the atoms' charges, and gives any maximum of the density on a bond between two like atoms of a non-metal or metalloid to those atoms.", "Electrons between the atoms, as in an electride, count as an atom's unless the density has a maximum there.", "The values leave out spin–orbit coupling."], "values": {"mean_charges_e": {"La": 1.44, "Y": 1.65, "Cu": -0.22, "Bi": -0.66}, "charges_of_unlike_sites_e": {"Bi1": -0.76, "Bi2": -0.75, "Bi3": -0.57}, "mean_basin_volumes_Å3": {"La": 23.3, "Y": 17.1, "Cu": 16.1, "Bi": 32.5}}, "structure": {"cell": {"a": 4.52, "c": 9.919}, "sites": [["La", "1a", 0, 0, 0], ["Y", "1b", 0.5, 0.5, 0.4764], ["Cu", "2c", 0.5, 0, 0.2489], ["Bi", "1a", 0, 0, 0.4032], ["Bi", "1b", 0.5, 0.5, 0.0919], ["Bi", "2c", 0.5, 0, 0.7319]], "relaxed_in": "r²SCAN+rVV10", "starting_structure": "a calculated one from the Open Quantum Materials Database"}, "ground_state": {"method": "r²SCAN+rVV10", "program": "our DFT code", "energy_above_hull_meV_per_atom": 48, "magnetic_order": "none"}, "run_times": {"this_property": ["Our DFT code, r²SCAN+rVV10 single point with Bader charges (8 atoms, 432 k-points): 40 s on 4 vCPUs (AMD EPYC)."]}}